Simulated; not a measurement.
{"material": "amorphous SiO₂/largely crystalline HfO₂ with an oxide layer of 75% Ta and 25% Lu", "family": "dipole layers between amorphous silica and largely crystalline hafnia", "design": {"dopant": "Lu", "codopant": "Ta", "share": 75}, "added_cations_1e14_per_cm2": {"Lu": 1.81, "Ta": 5.44}, "method": "Learned potentials made this structure. NEP89 quenched the two films, and PET-MAD relaxed them, and then, with every mass set to 25 u, melted the middle of the stack at 5000 K, held it at 3200 K for 4.5 ps, cooled it to 1400 K in 9 ps and then to 100 K, and relaxed it. r²SCAN at 500 eV (PAW, Γ point, dipole correction) then relaxed it for up to 12 steps, towards 0.12 eV/Å. Atoms tagged 0 stayed where the potentials put them, and those tagged 2 moved as one body. The undoped stacks' and crystalline oxides' values were calculated beforehand in the DFT code, with the same PAW files. A threshold shift is the vacuum step of a blank, which is the same stack with a layer of HfO₂, less this stack's.", "check_against_measurements": "This method missed its check: for six elements, differences between mean shifts were 0.32 V off, where 0.25 was allowed and predicting no change gives 0.44. That supports a large change's direction, and not its size. The other quantities are unchecked. No measured shift was compared for Lu.", "limits": "There is no silicon channel, gate metal or fixed charge, and the layer was put at the interface by hand. The potentials have no explicit long-range electrostatics. PET-MAD's energies favour large dipoles more than r²SCAN's do, so it probably exaggerates differences between layers. The slab's free faces can set its gap. The melt's height is fixed by an assumed volume for each oxide, which the added thickness mostly repeats.", "note": "This is one small glass. Its step scatters from glass to glass by 0.6 to 1.2 V, depending on the layer, so only the mean of many is a prediction. A state's shares are as the DFT code divides it among the atoms, and another division would give other shares.", "zero_of_the_shifts": "The blank only adds HfO₂ to HfO₂, which should shift nothing, yet its vacuum step lies 0.26 ± 0.05 V from that of the stack with no layer, for an unknown cause. So the zero of these shifts is unsure by about that much, and those from the blank were mostly more negative than the measured ones.", "threshold_shift_of_all_cells_V": {"mean": 0.035, "standard_error": 0.078, "cells": 127, "mean_from_the_stack_with_no_layer": 0.296}, "r2SCAN": {"vacuum_step_hafnia_less_silica_eV": -2.839, "slab_gap_eV": 3.116, "highest_filled_state_shares": {"O": 0.96, "Si": 0.04, "Hf": 0.0, "Ta": 0.0, "Lu": 0.0}, "lowest_empty_state_shares": {"O": 0.36, "Si": 0.0, "Hf": 0.26, "Ta": 0.38, "Lu": 0.0}, "threshold_shift_V": 1.195, "largest_force_left_eV_per_angstrom": 2.549, "dopants": {"Lu": {"effective_coordination_number": 4.62, "oxygen_bond_angstrom": 2.149, "share_of_its_oxygens_on_Si": 0.55, "share_of_its_oxygens_on_Hf": 0.09}, "Ta": {"effective_coordination_number": 4.9, "oxygen_bond_angstrom": 1.928, "share_of_its_oxygens_on_Si": 0.43, "share_of_its_oxygens_on_Hf": 0.43}}, "Si_O_Si_bridges": 38, "oxygens_on_one_Si": 21, "O_O_bonds": 0}, "structure_from_the_learned_potentials": {"cell_angstrom": [10.5, 10.5, 30.0], "elements": "O O O O O O Si Si Si O O O Si O Si Si Si Si O O O O O Si O O O Si O O Si O O O Si O O O Si O O Si O O O O O Si Si O Si O O O O O Si O O Si O Si O Si Si Si O O Si O O O O Hf Hf O Hf Hf O O Hf O O O Hf O O O O O O O Hf O Hf O O O O O Hf Hf O O O Hf Hf Hf O Hf O Hf O O O Hf O Hf O O O O O Hf O O O O O Hf O O Hf O Hf O O O Hf O O Hf Hf O O Ta O O Lu O O O O O O Ta O O O Ta Ta O Lu O O Ta O Ta O O", "tags": "11001100000011010001100001110101101101101100000100001011100001010101011112222112122221212122212121222122211211112112121221211112221211111111221211111111111111111111111111", "positions_angstrom": [[10.13, 6.664, 12.967], [3.484, 5.798, 10.978], [2.245, 6.961, 6.181], [9.739, 0.756, 5.394], [1.836, 1.109, 11.559], [7.776, 9.238, 11.852], [4.377, 3.445, 6.962], [8.325, 4.834, 6.743], [2.793, 5.748, 7.109], [3.972, 4.904, 6.33], [1.731, 2.239, 9.033], [9.006, 8.667, 5.722], [3.276, 1.988, 17.256], [8.577, 9.62, 14.332], [6.05, 4.673, 8.971], [8.605, 10.258, 12.84], [5.438, 9.182, 6.799], [8.047, 7.608, 6.519], [8.058, 1.578, 7.165], [5.663, 0.042, 10.754], [4.56, 8.109, 10.69], [2.16, 9.079, 7.932], [0.265, 2.458, 6.971], [9.608, 6.411, 8.754], [4.755, 3.789, 8.523], [5.432, 2.334, 13.79], [7.333, 8.259, 16.215], [1.144, 0.478, 12.925], [3.973, 8.956, 6.123], [6.921, 4.007, 10.121], [6.451, 1.424, 7.043], [1.947, 9.782, 13.641], [1.247, 6.577, 15.322], [10.213, 9.863, 7.601], [9.276, 5.682, 11.907], [2.456, 4.713, 13.176], [1.187, 9.284, 5.524], [5.657, 6.18, 9.437], [6.259, 1.002, 13.848], [9.506, 5.06, 7.855], [9.396, 6.122, 10.355], [3.61, 5.746, 12.582], [5.422, 9.258, 8.442], [1.712, 4.614, 7.581], [3.032, 2.526, 6.849], [6.487, 8.022, 6.392], [5.645, 2.652, 6.331], [4.206, 6.734, 9.828], [9.346, 2.083, 6.305], [3.34, 6.514, 8.422], [2.411, 8.58, 6.396], [6.914, 4.845, 7.59], [7.656, 1.076, 12.997], [8.411, 7.38, 8.128], [0.922, 10.028, 9.79], [0.228, 4.118, 15.101], [1.957, 0.84, 9.942], [0.404, 7.352, 8.525], [8.251, 6.157, 5.806], [1.647, 2.975, 7.603], [6.047, 0.08, 6.239], [8.517, 9.274, 15.872], [5.942, 1.275, 8.576], [6.45, 5.961, 13.284], [10.173, 9.781, 5.98], [5.043, 0.139, 9.284], [8.738, 3.546, 5.821], [3.469, 0.433, 9.479], [0.667, 8.96, 8.545], [7.774, 5.495, 12.509], [8.628, 10.393, 17.062], [10.12, 0.052, 12.442], [1.91, 8.482, 17.12], [2.035, 4.352, 23.073], [9.032, 4.346, 23.079], [0.283, 0.211, 22.782], [0.288, 6.936, 24.175], [7.303, 2.832, 20.458], [5.483, 9.278, 20.932], [7.286, 5.461, 22.795], [0.743, 2.365, 15.892], [7.286, 0.212, 22.788], [5.537, 5.792, 24.606], [0.267, 2.932, 22.591], [3.784, 1.683, 24.174], [3.758, 6.473, 19.005], [2.033, 0.543, 24.592], [0.712, 6.498, 18.775], [5.532, 2.98, 24.559], [1.957, 9.189, 20.626], [2.043, 8.236, 24.538], [3.802, 8.185, 22.586], [0.279, 1.684, 24.174], [6.557, 6.926, 18.502], [3.793, 6.938, 24.174], [6.775, 0.731, 15.43], [9.039, 8.233, 24.552], [7.151, 3.419, 16.041], [2.039, 5.796, 24.598], [2.027, 2.982, 24.541], [5.538, 9.597, 23.07], [0.324, 7.843, 20.489], [9.035, 0.538, 24.599], [3.788, 0.212, 22.78], [5.543, 8.234, 24.549], [9.212, 5.179, 19.005], [5.479, 0.077, 19.316], [5.538, 4.347, 23.082], [3.905, 9.31, 18.927], [3.716, 2.56, 20.569], [2.067, 3.999, 20.997], [2.156, 5.196, 19.424], [5.53, 0.537, 24.597], [9.468, 2.231, 16.738], [6.981, 1.581, 18.536], [7.282, 1.684, 24.181], [0.364, 3.961, 19.075], [9.034, 9.597, 23.072], [3.702, 1.345, 18.748], [9.041, 5.79, 24.603], [3.792, 2.933, 22.593], [7.302, 4.361, 19.009], [3.79, 5.46, 22.79], [1.937, 10.018, 18.489], [6.087, 7.444, 12.896], [5.536, 1.509, 20.69], [5.602, 4.094, 20.881], [9.026, 2.981, 24.557], [7.28, 2.93, 22.596], [2.036, 9.601, 23.066], [9.083, 9.237, 20.891], [0.284, 5.458, 22.789], [3.747, 7.921, 20.475], [2.075, 1.521, 20.833], [9.126, 10.418, 19.131], [9.004, 4.012, 20.913], [3.859, 4.015, 19.116], [5.062, 5.066, 13.079], [0.339, 2.451, 20.482], [5.562, 6.704, 20.709], [0.282, 8.183, 22.589], [7.29, 6.937, 24.181], [7.215, 7.941, 20.412], [7.292, 8.182, 22.591], [4.625, 2.244, 16.497], [5.44, 5.332, 19.207], [0.426, 0.938, 18.961], [5.312, 5.195, 17.214], [5.27, 3.796, 15.227], [3.306, 7.103, 13.35], [2.217, 0.764, 16.801], [9.374, 6.038, 17.192], [4.569, 7.794, 16.065], [8.948, 6.765, 20.214], [0.041, 8.942, 18.764], [7.625, 1.826, 16.715], [5.459, 10.107, 13.402], [6.532, 5.841, 14.932], [10.198, 4.372, 12.322], [0.718, 5.214, 13.716], [6.052, 6.905, 16.521], [2.224, 3.226, 17.032], [2.752, 8.348, 14.87], [8.922, 1.501, 20.426], [2.042, 6.666, 20.864], [0.387, 7.217, 16.883], [7.196, 9.491, 19.105], [5.858, 9.048, 11.87], [0.957, 1.608, 14.121], [9.933, 8.513, 16.035]]}, "structure_after_r2SCAN": {"cell_angstrom": [10.5, 10.5, 30.0], "elements": "O O O O O O Si Si Si O O O Si O Si Si Si Si O O O O O Si O O O Si O O Si O O O Si O O O Si O O Si O O O O O Si Si O Si O O O O O Si O O Si O Si O Si Si Si O O Si O O O O Hf Hf O Hf Hf O O Hf O O O Hf O O O O O O O Hf O Hf O O O O O Hf Hf O O O Hf Hf Hf O Hf O Hf O O O Hf O Hf O O O O O Hf O O O O O Hf O O Hf O Hf O O O Hf O O Hf Hf O O Ta O O Lu O O O O O O Ta O O O Ta Ta O Lu O O Ta O Ta O O", "tags": "11001100000011010001100001110101101101101100000100001011100001010101011112222112122221212122212121222122211211112112121221211112221211111111221211111111111111111111111111", "positions_angstrom": [[10.449, 5.886, 12.868], [3.512, 5.382, 10.683], [2.245, 6.961, 6.181], [9.739, 0.756, 5.394], [1.855, 1.001, 11.551], [8.031, 8.676, 11.077], [4.377, 3.445, 6.962], [8.325, 4.834, 6.743], [2.793, 5.748, 7.109], [3.972, 4.904, 6.33], [1.731, 2.239, 9.033], [9.006, 8.667, 5.722], [3.517, 1.153, 16.557], [8.651, 8.784, 13.588], [6.05, 4.673, 8.971], [8.799, 9.575, 12.186], [5.438, 9.182, 6.799], [8.047, 7.608, 6.519], [8.058, 1.578, 7.165], [5.741, -0.258, 10.704], [4.322, 7.949, 10.617], [2.16, 9.079, 7.932], [0.265, 2.458, 6.971], [9.608, 6.411, 8.754], [4.755, 3.789, 8.523], [5.52, 1.466, 13.053], [7.6, 7.455, 15.564], [1.237, -0.096, 12.649], [3.973, 8.956, 6.123], [6.774, 4.342, 10.368], [6.451, 1.424, 7.043], [2.242, 9.24, 13.104], [1.586, 5.743, 14.808], [10.213, 9.863, 7.601], [9.614, 5.087, 11.674], [2.752, 3.935, 12.882], [1.187, 9.284, 5.524], [5.648, 6.252, 9.223], [6.45, 0.219, 13.216], [9.506, 5.06, 7.855], [9.542, 5.967, 10.309], [3.789, 5.037, 12.213], [5.422, 9.258, 8.442], [1.712, 4.614, 7.581], [3.032, 2.526, 6.849], [6.487, 8.022, 6.392], [5.645, 2.652, 6.331], [4.164, 6.576, 9.76], [9.346, 2.083, 6.305], [3.34, 6.514, 8.422], [2.411, 8.58, 6.396], [6.914, 4.845, 7.59], [7.877, 0.39, 12.44], [8.411, 7.38, 8.128], [0.95, 10.049, 9.738], [0.563, 3.192, 14.817], [1.986, 0.835, 9.913], [0.404, 7.352, 8.525], [8.251, 6.157, 5.806], [1.647, 2.975, 7.603], [6.047, 0.08, 6.239], [8.715, 8.5, 15.118], [5.942, 1.275, 8.576], [6.637, 5.0, 12.092], [10.173, 9.781, 5.98], [5.077, 0.123, 9.31], [8.738, 3.546, 5.821], [3.518, 0.464, 9.502], [0.667, 8.96, 8.545], [8.227, 4.588, 12.312], [8.842, 9.717, 16.24], [10.35, -0.652, 11.996], [2.136, 7.743, 16.415], [2.194, 3.096, 22.204], [9.191, 3.09, 22.21], [0.442, -1.045, 21.913], [0.448, 5.68, 23.306], [7.441, 1.712, 19.622], [5.704, 8.063, 20.075], [7.446, 4.205, 21.926], [0.728, 1.442, 15.8], [7.446, -1.044, 21.92], [5.697, 4.536, 23.737], [0.427, 1.677, 21.722], [3.944, 0.427, 23.306], [3.896, 5.436, 18.118], [2.192, -0.713, 23.723], [1.009, 5.514, 17.888], [5.691, 1.724, 23.69], [2.102, 8.038, 19.904], [2.203, 6.98, 23.669], [3.962, 6.929, 21.717], [0.439, 0.428, 23.305], [6.859, 5.9, 17.692], [3.952, 5.682, 23.305], [6.898, -0.003, 14.815], [9.198, 6.977, 23.683], [7.245, 2.68, 15.216], [2.198, 4.54, 23.729], [2.186, 1.726, 23.672], [5.698, 8.342, 22.201], [0.505, 6.66, 19.637], [9.194, -0.718, 23.73], [3.947, -1.044, 21.911], [5.702, 6.978, 23.68], [9.277, 4.094, 17.926], [5.674, -1.004, 18.546], [5.697, 3.091, 22.213], [4.016, 8.352, 18.248], [3.95, 1.463, 19.687], [2.227, 2.78, 20.082], [2.342, 4.042, 18.461], [5.689, -0.718, 23.728], [9.354, 1.806, 16.51], [6.968, 0.624, 17.83], [7.442, 0.428, 23.312], [0.459, 3.014, 18.267], [9.193, 8.341, 22.203], [4.19, 0.392, 17.876], [9.201, 4.534, 23.734], [3.952, 1.677, 21.724], [7.388, 3.276, 18.127], [3.95, 4.204, 21.921], [2.129, 9.193, 17.859], [6.386, 6.54, 11.713], [5.681, 0.301, 20.016], [5.784, 2.898, 20.07], [9.185, 1.725, 23.688], [7.44, 1.675, 21.727], [2.196, 8.346, 22.197], [9.218, 8.048, 20.05], [0.444, 4.202, 21.92], [3.89, 6.784, 19.612], [2.241, 0.329, 19.595], [9.27, 9.362, 18.276], [9.155, 2.812, 20.051], [4.157, 2.999, 18.337], [5.177, 4.176, 12.338], [0.447, 1.429, 19.566], [5.737, 5.543, 19.832], [0.442, 6.927, 21.72], [7.45, 5.682, 23.312], [7.434, 6.83, 19.51], [7.452, 6.926, 21.722], [4.665, 1.648, 15.618], [5.643, 4.33, 18.297], [0.464, 0.099, 17.875], [5.462, 4.4, 16.337], [5.396, 3.116, 14.29], [3.692, 6.327, 13.099], [2.463, -0.06, 16.152], [9.525, 5.294, 16.374], [4.85, 7.199, 15.473], [9.156, 5.581, 19.305], [0.25, 7.974, 18.005], [7.624, 1.157, 16.073], [5.802, 9.165, 13.016], [6.504, 5.251, 13.98], [10.595, 3.745, 11.805], [0.995, 4.31, 13.409], [6.259, 6.123, 15.618], [2.334, 2.326, 16.822], [3.036, 7.789, 14.346], [9.107, 0.342, 19.613], [2.208, 5.475, 20.016], [0.592, 6.488, 16.189], [7.416, 8.472, 18.261], [6.095, 8.447, 11.319], [0.752, 0.646, 14.062], [10.168, 7.796, 15.286]]}, "run_times": ["melt and quench of 2 cells with the learned potential PET-MAD, 64 runs (170 atoms): 3,289 to 6,056 s each on 4 vCPUs (AMD EPYC, Intel Xeon).", "r²SCAN relaxation, 127 runs (170 atoms): 133 to 1,243 s each on 16 vCPUs (AMD EPYC, Intel Xeon).", "HSE06 single point, 4 runs (170 atoms): 658 to 1,104 s each on 16 vCPUs (AMD EPYC, Intel Xeon)."]}